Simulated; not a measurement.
{"formula": "SrNi6Sn6", "space_group": "Immm", "property": "Mössbauer parameters", "of": {"nucleus": "119Sn"}, "method": {"name": "r²SCAN", "program": "dft", "known_error": "In our tests its isomer shifts missed 27 measured ones by 0.12 mm/s on average, and its splittings were typically a quarter off, and too large for tin(II)."}, "notes": ["The parameters are for atoms at rest. Velocities are for the γ ray of 23.87 keV. The splitting has the sign of eQVzz, for the excited level's tabulated quadrupole moment Q of −132 mb (Stone, IAEA, INDC(NDS)-0833, 2021). A site's number counts its element's sites in the structure's order.", "The isomer shift is against CaSnO₃ or SnO₂, from the density at the nucleus by a straight line that is fitted to the measured shifts of 27 sites. How well it ranks similar crystals hasn't been tested.", "Spin–orbit coupling is left out, which can move the gradients at and beside Sn. In our tests it moved some heavy elements' by next to nothing, and Bi's in Bi₂Se₃ by over half.", "Where the asymmetry is near 1, the signs and Vzz's axis say little."], "values": {"sites": {"Sn1": {"isomer_shift_mm_per_s": 1.93, "quadrupole_splitting_mm_per_s": 0.97, "Vzz_1e21_V_per_m2": -11.7, "asymmetry": 0.08, "Vzz_axis": "along b (along its bonds to Sn and Sr)"}, "Sn2": {"isomer_shift_mm_per_s": 1.73, "quadrupole_splitting_mm_per_s": 1.63, "Vzz_1e21_V_per_m2": -18.2, "asymmetry": 0.69, "Vzz_axis": "along b"}, "Sn3": {"isomer_shift_mm_per_s": 1.73, "quadrupole_splitting_mm_per_s": 1.49, "Vzz_1e21_V_per_m2": -16.0, "asymmetry": 0.86, "Vzz_axis": "along b"}}, "mean_isomer_shift_mm_per_s": 1.8}, "structure": {"cell": {"a": 5.427, "b": 8.68, "c": 9.361}, "sites": [["Sr", "2a", 0, 0, 0], ["Ni", "4h", 0, 0.2497, 0.5], ["Ni", "8k", 0.25, 0.25, 0.25], ["Sn", "4g", 0, 0.3388, 0], ["Sn", "4i", 0, 0, 0.3386], ["Sn", "4j", 0.5, 0, 0.1733]], "relaxed_in": "r²SCAN", "starting_structure": "a calculated one from the Alexandria database"}, "ground_state": {"method": "r²SCAN", "program": "dft", "energy_above_hull_meV_per_atom": 128, "magnetic_order": "none"}, "notes_on_the_results": {"notes": ["By Löwdin's projections, Sn1's valence shell holds 1.43 s and 2.84 p electrons, of which the p orbital along the axis of Vzz holds 0.97 electrons, and the two across it 0.94 each on average; Sn2's valence shell holds 1.40 s and 2.83 p electrons, of which the p orbital along the axis of Vzz holds 1.13 electrons, and the two across it 0.85 each on average; Sn3's valence shell holds 1.37 s and 2.90 p electrons, of which the p orbital along the axis of Vzz holds 1.13 electrons, and the two across it 0.88 each on average. These counts move charge from anions to cations, so they compare only between sites with like neighbours, and to about 0.03 electron. In our tests such counts followed large changes of a gradient, but not always those of about 10%. In a few test crystals an s electron was worth about +3.6 mm/s of shift, and a p electron −0.4."]}, "run_times": {"this_property": ["r²SCAN single point with electric field gradients, 2 runs (13 atoms): 16 s (500 k-points) and 32 s (1,008 k-points) on 16 vCPUs (Intel Xeon).", "r²SCAN single point (13 atoms, 500 k-points): 18 s on 16 vCPUs (Intel Xeon).", "Together these used 18 vCPU-minutes."]}}